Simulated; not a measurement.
{"fragment": "Ir(CH3C(CH2)CH3)F5", "formula": "IrC4H8F5", "face": "IrAl(110)", "about": "Part of a network of reactions for the thermal atomic layer deposition of IrAl on itself. The slab was cut from the crystal at rev-vdW-DF2's lattice (a = 3.006 Å), and is 6.5 Å thick, with its lowest 50% of atoms held and Al and Ir outermost. In rev-vdW-DF2 it had the lowest surface energy, by only 1 to 3%, of 8 endings of 5 low-index faces that aren't polar, each in its smallest cell, at chemical potentials midway between those of the film's equilibria with its two neighbouring solids. In rev-vdW-DF2's tests of this slab with Cl, CO and an adatom, a finer k-mesh than the energies' moved an energy of adsorption by up to 0.04 eV (2.2%), a wider cell (where the site was the same) by 0.02 eV (1.0%), and more held layers by 0.08 eV (4.1%), where the percentages are of those energies' mean size.", "method": "Plane-wave PAW DFT. rev-vdW-DF2 made the structures and vibrations, from starts that learned potentials proposed, and r²SCAN+rVV10, optB88-vdW and RPBE are single points on those structures. optB88-vdW is close kin to rev-vdW-DF2, so their agreement shows little, and RPBE has no dispersion, so it binds large fragments too weakly. A star marks what is adsorbed. Each fragment is alone in its cell on a clean face, where a film that grows is crowded and rough. Energies are electronic, with no zero-point energy unless they say so. The slab is Al56Ir56, with its lowest 56 atoms held, in a cell of 1.79 nm² by 27.5 Å, with a dipole correction. Its k-mesh is 2×2 shifted for structures and 2×2 shifted for energies, which are extrapolated from a Gaussian smearing of 0.2 eV. Each energy had a search for lower electronic states. rev-vdW-DF2's also tested for a magnet, and the other methods have spin only where it found one. Free molecules and solids were relaxed in rev-vdW-DF2 too, in cells and meshes of their own, and each method has one cutoff for them and the slab. Atoms count as bonded within 1.22 times the sum of their covalent radii plus 0.1 Å, and hollows of different stacking aren't told apart. Wavenumbers are with the slab held still, so by the reduced mass the stretch of a bond to one of its atoms is too low, by up to about half where that atom is much the lighter.", "search": "The learned potential PET-MAD relaxed 112 starts, which were made by docking it at random sites. It then tried 96 changes to the lowest. Another learned potential relaxed 144 more starts. DFT relaxed 4 of the proposed structures.", "known_errors": ["Against 9 binding energies of H, O and small molecules on Ru, Rh and Ir, derived from measurements, the mean absolute error was 0.33 eV (29% of the mean size) in rev-vdW-DF2, 0.49 (43%) in r²SCAN+rVV10, 0.33 (29%) in optB88-vdW and 0.29 (25%) in RPBE. In rev-vdW-DF2, all of them were too strong. RPBE's error is mostly that of NH₃ and two alkanes, which it binds too weakly or not at all. In rev-vdW-DF2, 7 differences between them of over 0.2 eV (0.61 on average) were 25% off, and 100% had the right sign. So rev-vdW-DF2 missed our pass mark (0.2 eV and 25%, with differences under 50% off and 85% right in sign). Trends between faces are barely tested. No measured case had a halogen, a precursor or a large ligand, or was on Mo or a compound.", "In all 26 whole reactions that were checked against tabulated enthalpies (of metal halides, carbonyls and RuO₄), all four methods put the way from the gaseous precursor to the film too far uphill, by a mean 1.6 to 1.9 eV a molecule (47% to 57% of the mean size). Their spread doesn't show this error, and how it's shared among the steps is unknown.", "A random 75 early fragments were searched again, about three times as hard and from another seed. In rev-vdW-DF2 that found a state over 0.1 eV lower (3% of a mean formation energy) in 6 of them, by at most 0.8 eV. The larger ones among them had had about 50 to 65 starts on PET-MAD, where later ones have 112."], "first_starts_that_became_something_else_on_PET-MAD": {"Ir(CH3C(CH2)CH3)F4* + F*": 32, "Ir(CH3C(CH2)CH3)F3* + 2 F*": 10, "Ir(CH3C(CH2)CH3)F2* + 3 F*": 3}, "formation_energy_eV": {"reaction": "Ir(solid) + 4 CH4(g) + 5 HF(g) → Ir(CH3C(CH2)CH3)F5* + 6.5 H2(g)", "rev-vdW-DF2": 3.31, "r²SCAN+rVV10": 3.21, "optB88-vdW": 2.55, "RPBE": 5.49, "range": "2.94 eV, 81% of their mean size (0.76 eV without RPBE)", "signs": "agree"}, "in_rev-vdW-DF2": {"bonded": "F to 1 Al (×3)", "bonds_to_the_slab_Å": {"F15–Al(s)": [1.81], "F17–Al(s)": [1.8], "F18–Al(s)": [1.79]}, "own_bonds_Å": {"Ir1–C2": 2.11, "Ir1–C5": 2.24, "C2–C5": 1.42, "C5–C6": 1.5, "C5–C10": 1.5, "Ir1–F14": 1.9, "Ir1–F15": 2.2, "Ir1–F16": 1.9, "Ir1–F17": 2.29, "Ir1–F18": 2.16}, "bader_charge_e": -1.75, "bader_charges_e": {"Ir1": 1.48, "C2": -0.09, "C5": -0.01, "C6": 0.04, "C10": 0.04, "F14": -0.52, "F15": -0.81, "F16": -0.53, "F17": -0.82, "F18": -0.81}, "work_function_eV": {"clean": 5.18, "with_it": 5.17}, "largest_move_of_a_slab_atom_Å": 0.31, "poses_and_their_eV_above_it_on_the_structures_mesh": [["F to 1 Al (×3)", 0.0], ["F to 1 Ir; F to 1 Al (×2)", 0.18]], "structure_Å": "Ir1 0.00 0.00 2.86; C2 0.57 2.00 3.23; H3 -0.09 2.68 2.68; H4 1.64 2.09 3.02; C5 0.14 1.53 4.50; C6 1.14 1.12 5.54; H7 0.77 0.28 6.15; H8 2.11 0.84 5.10; H9 1.29 1.98 6.21; C10 -1.22 1.90 5.02; H11 -1.94 2.13 4.22; H12 -1.09 2.81 5.64; H13 -1.64 1.12 5.66; F14 1.08 -1.11 3.97; F15 2.04 0.00 2.02; F16 -1.60 -0.51 3.76; F17 -1.75 1.19 1.98; F18 -0.26 -1.93 1.93; Al(s) 2.50 -0.30 0.30; Al(s) -2.38 1.41 0.31; Al(s) 0.04 -2.09 0.18"}, "run_times": ["a search for a fragment's poses with the learned potential PET-MAD (130 atoms): 1,037 s on 16 vCPUs (AMD EPYC).", "relaxations with a learned potential, and not DFT (130 atoms): 39 s on one shared H100.", "rev-vdW-DF2 relaxation of a slab, 5 runs (112 to 130 atoms): 81 to 1,046 s each on 16 vCPUs (AMD EPYC, Intel Xeon).", "rev-vdW-DF2 single point on a slab, with a search for lower electronic states, 3 runs (112 to 130 atoms): 55 to 706 s each on 16 vCPUs (AMD EPYC, Intel Xeon).", "r²SCAN+rVV10 single point on a slab, with a search for lower electronic states, 2 runs (112 to 130 atoms): 202 to 373 s each on 16 vCPUs (AMD EPYC, Intel Xeon).", "optB88-vdW single point on a slab, with a search for lower electronic states, 2 runs (112 to 130 atoms): 88 to 141 s each on 16 vCPUs (AMD EPYC, Intel Xeon).", "RPBE single point on a slab, with a search for lower electronic states, 2 runs (112 to 130 atoms): 48 to 67 s each on 16 vCPUs (AMD EPYC).", "rev-vdW-DF2 force constants of an adsorbate by finite differences in the DFT code, 3 runs (130 atoms): 1,100 to 3,411 s each on 16 vCPUs (AMD EPYC, Intel Xeon)."]}